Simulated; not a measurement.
{"formula": "Y4Mg2C", "space_group": "Cmmm", "property": "orbital make-up of the electronic states", "method": {"name": "r²SCAN, with Löwdin's projections of the states", "program": "our DFT code", "known_error": "In our tests on 61 crystals, our DFT code and VASP agreed within 0.05 eV on a centre and 1 point on a share nine times in ten, but another choice of orbitals often changes a share by 10 to 60% of itself, and typically moves a centre by 0.1 eV, or by 0.3 for an early metal's d and 0.7 for a metal's p."}, "notes": ["Our DFT code projects the states on free atoms' orbitals, made orthogonal by Löwdin's method, and our own script averages over energy, so counts and shares are approximate.", "A shell's centre is the mean energy of the middle 80% of its filled states, over all its element's atoms, and its marks are the means around their 10% and 90% points. Its count includes its share of the bonds, so a formally empty shell has one too.", "Energies are from the Fermi level, and states are counted down to −17 eV. A shell may have gaps between its marks, so its centre is a mean and needn't be a level. Weight in a distant band can pull a mark far out, and the centre too.", "Densities of states are of both spins, and are converged to about 5%, except beside narrow peaks and in dips. Those at the Fermi level are averaged over about 0.1 eV, so beside a steep edge they take in its tail.", "The rest of the states lies in shells that aren't named, such as most elements' outer s, or in no orbital, as between the atoms. Most metals' empty p shells aren't projected on, so their neighbours' counts and shares take in part of that weight.", "The d shell of Y is wide enough to take in part of the neighbours' states, so its weight in the filled states and at the Fermi level can be too high."], "structure": {"cell": {"a": 4.98, "b": 14.435, "c": 5.033}, "sites": [["Y", "2a", 0, 0, 0], ["Y", "2c", 0.5, 0, 0.5], ["Y", "4i", 0, 0.3342, 0], ["Mg", "4j", 0, 0.1741, 0.5], ["C", "2b", 0.5, 0, 0]], "relaxed_in": "r²SCAN", "starting_structure": "a calculated one from the Open Quantum Materials Database"}, "values": {"filled_shells": {"Y 4d": {"electrons_per_atom": 2.2, "centre_eV": -1.34, "lower_mark_eV": -4.2, "upper_mark_eV": -0.2}, "C 2p": {"electrons_per_atom": 3.4, "centre_eV": -2.29, "lower_mark_eV": -3.4, "upper_mark_eV": -1.2}}, "states_at_the_fermi_level_per_eV_per_atom": 0.45, "mean_states_per_eV_per_atom_in_ranges_from_the_fermi_level": {"−1.5 to 0 eV": 0.75, "−0.3 to 0 eV": 1.01, "0 to 0.3 eV": 0.49, "0 to 1.5 eV": 0.69}, "shares_at_the_fermi_level_percent": {"Y 4d": 85, "C 2p": 2, "the rest": 13}, "states_at_the_fermi_level_per_eV_per_atom_of_its_element": {"Y 4d": 0.68, "C 2p": 0.059}}, "ground_state": {"method": "r²SCAN", "program": "our DFT code", "energy_above_hull_meV_per_atom": 0, "magnetic_order": "none"}, "notes_on_the_results": {"notes": ["Within 1.5 eV of the Fermi level the density of states, per eV and atom and averaged over about 0.1 eV, is highest (1.38) at −0.25 eV. It stays above half of that from −0.93 to −0.08 eV. Within 1.5 eV of the Fermi level it is lowest (0.41) at −1.30 eV."]}, "run_times": {"this_property": ["Our DFT code, r²SCAN single point with density of states (7 atoms, 448 k-points, 2,548-point k-mesh for the density of states): 26 s on 16 vCPUs (AMD EPYC)."]}}